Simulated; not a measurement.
{"formula": "K2SnF6·H2O", "space_group": "Fddd", "property": "Mössbauer parameters", "of": {"nucleus": "119Sn"}, "method": {"name": "r²SCAN", "program": "dft", "known_error": "In our tests its isomer shifts missed 27 measured ones by 0.12 mm/s on average, and its splittings were typically a quarter off, and too large for tin(II)."}, "notes": ["The parameters are for atoms at rest. Velocities are for the γ ray of 23.87 keV. The splitting has the sign of eQVzz, for the excited level's tabulated quadrupole moment Q of −132 mb (Stone, IAEA, INDC(NDS)-0833, 2021).", "The isomer shift is against CaSnO₃ or SnO₂, from the density at the nucleus by a straight line that is fitted to the measured shifts of 27 sites. How well it ranks similar crystals hasn't been tested.", "Spin–orbit coupling is left out, which can move the gradients at and beside Sn. In our tests it moved some heavy elements' by next to nothing, and Bi's in Bi₂Se₃ by over half.", "The remaining notes are on the crystal's structure and ground state.", "A real form can lie above another if it is made at high pressure or temperature. DFT can also misrank two forms, as r²SCAN puts rutile above anatase, and hcp Co above bcc.", "The gap of a halide in r²SCAN is typically 25 to 35% too narrow, by our tests."], "structure": {"origin_choice": 2, "cell": {"a": 12.348, "b": 13.267, "c": 17.606}, "sites": [["K", "16e", 0.3425, 0.125, 0.125], ["K", "16g", 0.125, 0.125, 0.4989], ["Sn", "16f", 0.125, 0.4053, 0.125], ["O", "16g", 0.125, 0.125, 0.0273], ["H", "32h", 0.12, 0.0668, 0.0599], ["F", "32h", 0.0166, 0.296, 0.1267], ["F", "32h", 0.0158, 0.0125, 0.6368], ["F", "32h", 0.0983, 0.3358, 0.7357]], "relaxed_in": "r²SCAN", "starting_structure": "a calculated one from the Materials Project"}, "values": {"sites": {"Sn": {"isomer_shift_mm_per_s": -0.26, "quadrupole_splitting_mm_per_s": -0.37, "Vzz_1e21_V_per_m2": 4.32, "asymmetry": 0.36, "Vzz_axis": "at 58° to its shortest bond (to F)"}}}, "ground_state": {"method": "r²SCAN", "program": "dft", "energy_above_hull_meV_per_atom": 42, "magnetic_order": "none"}, "notes_on_the_results": {"notes": ["By Löwdin's projections, Sn's valence shell holds 0.71 s and 1.23 p electrons, of which the p orbital along the axis of Vzz holds 0.40 electrons, and the two across it 0.42 each on average. These counts move charge from anions to cations, so they compare only between sites with like neighbours, and to about 0.03 electron. In our tests an imbalance of under 0.2 electron followed the gradient poorly. In a few test crystals an s electron was worth about +3.6 mm/s of shift, and a p electron −0.4.", "The remaining notes are on the crystal's structure and ground state.", "Another structure of this formula, one from the Materials Project in space group C2/c, lies 34 meV per atom below the crystal."]}, "run_times": {"this_property": ["r²SCAN single point with electric field gradients (48 atoms, 4×4×4 k-mesh): 19 s on 16 vCPUs (AMD EPYC).", "r²SCAN single point (48 atoms, 4×4×4 k-mesh): 32 s on 16 vCPUs (AMD EPYC).", "Together these used 14 vCPU-minutes."]}}